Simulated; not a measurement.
{"formula": "Zr2N2Se", "space_group": "Immm", "property": "relaxed structure and formation energy", "method": {"name": "r²SCAN", "program": "dft", "known_error": "On compounds other than oxides and halides in our tests, it missed measured formation enthalpies by 0.06 eV per atom and volumes by 1.6% on average. Its competing phases and elements may have used any of our builds. Put on one zero, their energies agreed within 0.13 meV per atom in nine of ten, but about one magnetic run in fifty ended in another state."}, "notes": ["A learned potential took the relaxation's first steps, and DFT finished it. No distortion of lower symmetry was looked for, except any that an order of spins or orbitals brings, so the crystal may be unstable against one.", "The hull is built from a list of measured and predicted phases of these elements, in the same method. Most of those were relaxed by a learned potential and then loosely by DFT, which in a few left the potential's cell as it was.", "In our tests the cohesive energies of 22 transition metals missed by 0.4 eV per atom on average, and a compound carries its elements' errors in proportion.", "The formation energy is relative to ω-Zr (lower in r²SCAN than its usual form), N₂ molecules and trigonal Se.", "The gap in r²SCAN is typically 20 to 30% too narrow, by our tests."], "values": {"formation_energy_eV_per_atom": -1.839, "energy_above_hull_meV_per_atom": 53, "cohesive_energy_eV_per_atom": 6.54, "band_gap_eV": 1.94, "gap_is_direct": true, "least_direct_gap_eV": 1.94, "density_g_per_cm3": 5.34, "volume_Å3_per_atom": 17.99, "magnetic_order": "none", "dimensions_of_bonding": 3, "is_polar": false, "nearest_neighbours_Å": {"Zr–N": 2.15, "Zr–Se": 2.79}, "neighbours": {"Zr": "4 N at 2.15 Å and 2 Se at 2.79 Å", "N": "4 Zr at 2.15 Å", "Se": "4 Zr at 2.79 Å"}, "shortest_distances_of_other_pairs_Å": {"Zr–Zr": 3.26}, "lowest_mixture_of_other_formulas": [{"formula": "Zr3N4", "space_group": "Pnma", "share_of_atoms": 0.7, "formation_energy_eV_per_atom": -1.806, "structure_is_from": "the Materials Project"}, {"formula": "ZrSe2", "space_group": "P-3m1", "share_of_atoms": 0.3, "formation_energy_eV_per_atom": -1.577, "structure_is_from": "the Materials Project"}], "energy_above_that_mixture_meV_per_atom": -101}, "structure": {"cell": {"a": 3.626, "b": 4.123, "c": 12.031}, "sites": [["Zr", "4i", 0, 0, 0.1768], ["N", "4j", 0.5, 0, 0.2724], ["Se", "2b", 0, 0.5, 0.5]], "relaxed_in": "r²SCAN", "before_relaxation": {"source": "a calculated one from the Alexandria database", "space_group": "Immm", "cell": {"a": 3.645, "b": 4.178, "c": 12.086}, "sites": [["Zr", "4i", 0, 0, 0.1771], ["N", "4j", 0.5, 0, 0.2736], ["Se", "2b", 0, 0.5, 0.5]]}}, "notes_on_the_results": {"notes": ["Through its 4 N and 2 Se, Zr shares edges with 7 Zr, and corners with 4 Zr (Zr–N/Se–Zr 147 to 180°).", "The crystal lies 53 meV per atom above another structure of this formula, one from the Materials Project in space group P6_3/mmc. That structure has a formation energy of −1.892 eV per atom and 15.3 Å³ per atom, and is listed with 10 atoms in its primitive cell. On its own mesh of k-points, that structure's gap is 0.8 eV in r²SCAN (a full calculation, which looks between those k-points, may find it up to 1 eV narrower, or closed). The Materials Project or the COD lists a sample in that space group.", "No moments survive from a start with parallel spins.", "The band gap is direct, at Γ."]}, "run_times": {"relaxation_and_ground_state": ["The learned potential PET-MAD, first guess at the structure, which DFT may not use (5 atoms): 9 s on 4 vCPUs (AMD EPYC).", "r²SCAN single point, 2 runs (5 atoms): 11 s (144 k-points, spin-polarised) and 11 s (405 k-points) on 4 vCPUs (Intel Xeon).", "r²SCAN relaxation (5 atoms, 144 k-points, 6 steps): 14 s on 4 vCPUs (Intel Xeon).", "r²SCAN single point with band energies, 2 runs (5 atoms, 144 k-points): 7 s (bands at 17 k-points) and 12 s (bands at 110 k-points) on 4 vCPUs (Intel Xeon).", "Together these used 4.3 vCPU-minutes."]}}